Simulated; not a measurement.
{"formula": "Fe3(PO4)2·4H2O", "space_group": "P2_1/c", "property": "magnetic ground state among collinear orders", "method": {"name": "r²SCAN+U (U = 2.5 eV on Fe)", "program": "dft", "known_error": "On oxides and halides with a U in our tests, it told rightly whether a magnet has a net moment or is an antiferromagnet in 158 of 184, missed measured ordered moments by 0.3 μB on average, and gave an order to 10 of 11 that really have none. Its competing phases and elements may have used one too. Put on one zero, their energies agreed within 0.13 meV per atom in nine of ten, but about one magnetic run in fifty ended in another state."}, "notes": ["The moments are spins alone, and a site's is that within a sphere whose radius is about 0.4 of its atom's shortest bond.", "A label such as Fe1 counts that element's sites, in the structure's order.", "In our tests on oxides, the gap in r²SCAN with a U missed measured ones by 0.5 eV on average, and was about as often too wide as too narrow."], "caution": "Some of these results are doubtful; see the notes after them.", "values": {"magnetic_order": "antiferromagnetic", "kind_of_order_is_decided_in_this_method": true, "net_moment_μB_per_formula_unit": 0.0, "site_moments_μB": {"Fe1": [3.47, -3.47], "Fe2": [3.43, -3.43], "O3": [0.05, -0.05], "O5": [0.03, -0.03]}, "list_of_orders": [{"order": "the ground state's order (spins opposed in none of the Fe1–Fe2 pairs at 3.27 Å, all of the Fe2–Fe2 pairs at 4.02 Å and none at 5.27 Å)", "energy_meV_per_magnetic_atom": -3.3}, {"order": "spins opposed in none of the Fe1–Fe2 pairs at 3.27 Å, half of the Fe2–Fe2 pairs at 4.02 Å and none at 5.27 Å", "energy_meV_per_magnetic_atom": -2.4}, {"order": "spins opposed in none of the Fe1–Fe2 pairs at 3.27 Å, all of the Fe2–Fe2 pairs at 4.02 Å and all at 5.27 Å", "energy_meV_per_magnetic_atom": -2.2}, {"order": "spins opposed in all of the Fe1–Fe2 pairs at 3.27 Å, all of the Fe2–Fe2 pairs at 4.02 Å and all at 5.27 Å", "energy_meV_per_magnetic_atom": -0.9}, {"order": "parallel spins", "energy_meV_per_magnetic_atom": 0}]}, "structure": {"cell": {"a": 9.263, "b": 4.682, "c": 10.545, "beta": 100.67}, "sites": [["Fe", "2a", 0, 0, 0], ["Fe", "4e", 0.3302, 0.0743, 0.1719], ["H", "4e", 0.0581, 0.0677, 0.6458], ["H", "4e", 0.0906, 0.2119, 0.2626], ["H", "4e", 0.3872, 0.5627, 0.3291], ["H", "4e", 0.4444, 0.2105, 0.908], ["P", "4e", 0.2377, 0.5339, 0.9512], ["O", "4e", 0.0979, 0.1504, 0.4073], ["O", "4e", 0.1006, 0.2433, 0.17], ["O", "4e", 0.1993, 0.71, 0.5313], ["O", "4e", 0.2901, 0.6438, 0.8291], ["O", "4e", 0.3589, 0.1462, 0.533], ["O", "4e", 0.4525, 0.1071, 0.8279]], "relaxed_in": "r²SCAN+U (U = 2.5 eV on Fe)", "starting_structure": "a measured one from the Crystallography Open Database"}, "ground_state": {"method": "r²SCAN+U", "program": "dft", "energy_above_hull_meV_per_atom": 0}, "notes_on_the_results": {"notes": ["By their coarse meshes of k-points, the list's energies can be several meV off.", "Spins are parallel out to 3.27 Å, and opposed in all of the Fe2–Fe2 pairs at 4.02 Å and in none of the Fe1–Fe1 pairs at 4.68 Å. The spins form (001) layers 1.6 to 1.8 Å apart, three up and three down.", "This is the lowest state found from 21 collinear starts. The list's distances and energies, per Fe, are from rougher runs with fewer k-points, on the structure relaxed from parallel spins. With the full k-points, and relaxed only where that promised a gain, this state lies 3.3 meV per Fe below parallel spins. Relaxing this order promised next to no gain, so its structure is the one to which the parallel start relaxed. The list leaves out further states, from −2.1 up.", "The electrons with a U may settle in several states, and this is the lowest that a search found in this cell."]}}